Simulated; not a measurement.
{"formula": "CoGa2O4", "space_group": "Imma", "property": "relaxed structure and ground state", "method": {"name": "r²SCAN", "program": "dft", "in_general": "The crystal is relaxed with density functional theory in a plane-wave PAW code, using r²SCAN, a meta-GGA functional, with spin. DFT starts from a learned potential's guess (PET-MAD or PET-OMat) where that lies near the starting structure, and from the starting structure too where the guess goes far. A few collinear magnetic orders are tried wherever a moment survives, and the relaxation keeps the starting symmetry unless such an order lowers it. All this is at 0 K, for perfectly ordered crystals, without zero-point energy, spin–orbit coupling, a Hubbard U or long-range dispersion forces.", "caveats": ["The real crystal is a cubic spinel with somewhat over half its Co on octahedral sites, mixed with Ga, and the rest on tetrahedral ones. This is an ordered model with all of it on octahedral sites, in Imma, whose a and b axes lie at 45° to the cube's."]}, "caution": "Some of these results are doubtful; see the notes after them.", "values": {"volume_Å3_per_atom": 10.21, "density_g_per_cm3": 6.09, "formation_energy_eV_per_atom": -1.822, "cohesive_energy_eV_per_atom": 4.93, "band_gap_eV": 0.84, "least_direct_gap_eV": 0.84, "magnetic_order": "antiferromagnetic", "net_spin_moment_μB_per_formula_unit": 0.0, "largest_atomic_spin_moment_μB": 2.53}, "structure": {"cell": {"a": 5.771, "b": 5.925, "c": 8.363}, "sites": [["Co", "4c", 0.25, 0.25, 0.25], ["Ga", "4a", 0, 0, 0], ["Ga", "4e", 0, 0.25, 0.6345], ["O", "8h", 0, 0.0052, 0.2351], ["O", "8i", 0.2351, 0.25, 0.9982]], "relaxed_in": "r²SCAN", "starting_structure": "a calculated one from the Alexandria database", "before_relaxation": {"space_group": "Imma", "cell": {"a": 5.86, "b": 6.003, "c": 8.452}, "sites": [["Co", "4c", 0.25, 0.25, 0.25], ["Ga", "4a", 0, 0, 0], ["Ga", "4e", 0, 0.25, 0.6348], ["O", "8h", 0, 0.0065, 0.2361], ["O", "8i", 0.2352, 0.25, 0.9984]]}}, "notes_on_the_results": {"notes": ["Relaxed CoGa₂O₄: space group Imma, 14 atoms in the primitive cell, 10.21 Å³ per atom, 6.09 g/cm³", "Neighbours: Co has 6 O (4 at 2.05 and 2 at 2.11 Å) [CoO₆ octahedron, angles 85 to 95°]. Ga1 has 6 O (2 at 1.97 and 4 at 2.01 Å) [GaO₆ octahedron, angles 85 to 95°]. Ga2 has 4 O (2 at 1.86 and 2 at 1.89 Å) [GaO₄ tetrahedron]. O1 has 2 Ga at 1.86 and 1.97 Å and 2 Co at 2.05 Å. O2 has 3 Ga (1 at 1.89 and 2 at 2.01 Å) and 1 Co at 2.11 Å. The shortest Co–Co distance is 2.89 Å, Co–Ga 2.94 Å and Ga–Ga 2.96 Å.", "Formation energy: −1.822 eV per atom, from ferromagnetic fcc Co (space group Fm-3m, lower in r²SCAN than its usual form), α-Ga (space group Cmce) and O₂ molecules.", "Magnetism: antiferromagnetic, with no net moment. Spins are opposed in all of the Co–Co pairs at 2.89 Å. The spins form alternating (100) layers, 2.9 Å apart. The moments within atomic spheres, whose radii are about 0.4 of each atom's shortest bond and so grow with it, are Co ±2.53, O2 ±0.03 μB.", "This is the lowest state found from nine collinear starts. On the structure relaxed from parallel spins, rougher runs with fewer k-points give the states these energies in meV per Co, by the share of Co–Co pairs that are opposed: this order (all at 2.86 Å and none at 5.13 Å), −13.6; all at 2.86 Å and half at 5.13 Å, −11.8; all at 2.86 Å and all at 5.13 Å, −5.1; parallel, 0. With each relaxed and with the full k-points, this state lies 256 meV per Co below parallel spins. The list leaves out further states, from +23 up.", "Parallel spins stay a metal, where this order has a gap. They may have missed a filling of the orbitals that would give them one too, so the difference between the two may not be a coupling of the spins, and isn't counted as one.", "Band gap (r²SCAN): 0.84 eV, direct. That is in the zone of the magnetic cell, which is twice as large as the crystal's primitive cell and folds its bands."], "on_the_method": {"caveats": ["Parallel spins stay a metal, where this order has a gap. They may have missed a filling of the orbitals that would give them one too, so the difference between the two may not be a coupling of the spins, and isn't counted as one."]}}, "run_times": {"this_calculation": ["The learned potential PET-OMat, first guess at the structure, which DFT may not use (14 atoms): 7 s on 4 vCPUs (AMD EPYC).", "r²SCAN single point, 5 runs (14 atoms): from 4 s (5×5×5 k-mesh, light settings) to 23 s (5×5×5 k-mesh, spin-polarised, light settings) on 4 vCPUs (AMD EPYC), summing to 92 s.", "r²SCAN single point, 8 runs (spin-polarised): from 14 s (28 atoms, 64 k-points, light settings) to 1.7 min (28 atoms, 300 k-points) on 16 vCPUs, summing to 4.1 min.", "r²SCAN relaxation, 2 runs (300 k-points, spin-polarised, 6 steps): 99 s (14 atoms) and 4.5 min (28 atoms) on 16 vCPUs.", "r²SCAN single point with band energies, 2 runs (28 atoms, 300 k-points, spin-polarised): 67 s (bands at 4 k-points) and 2.6 min (bands at 107 k-points) on 16 vCPUs.", "Together these used 3.8 vCPU-hours."]}}